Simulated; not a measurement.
{"formula": "Cs2HfF6", "space_group": "P-3m1", "property": "refractive index and optical absorption", "method": {"name": "r²SCAN by independent particles, moved to HSE06's gap, without excitons, local fields, phonons or spin–orbit coupling", "program": "dft", "known_error": "In our tests on 54 crystals with direct gaps over 1.2 eV, it missed the refractive index measured below the gap by 3% on average, while Abbe numbers were about a quarter too high, and absorption near the edge was often only half the measured."}, "notes": ["The onsets rest on HSE06's gap, which is too narrow in such halides, and leave out excitons, which lower a real edge and so take back part of that error. In our tests on five, that gap lay from 1.5 eV under the measured edge of absorption to 0.3 above it.", "The remaining notes are on the crystal's structure and ground state.", "The gap of a halide in r²SCAN is typically 25 to 35% too narrow, by our tests."], "caution": "Some of these results are doubtful; see the notes after them.", "structure": {"cell": {"a": 6.382, "c": 4.982}, "sites": [["Cs", "2d", "1/3", "2/3", 0.3033], ["Hf", "1a", 0, 0, 0], ["F", "6i", 0.1514, 0.8486, 0.7778]], "relaxed_in": "r²SCAN", "starting_structure": "a measured one from the Crystallography Open Database"}, "values": {"refractive_index_at_long_wavelengths": 1.51, "electronic_permittivity": 2.28, "refractive_index_at_589_nm": 1.52, "refractive_index_at_589_nm_by_polarisation": {"across c": 1.52, "along c": 1.51}, "birefringence_at_long_wavelengths": 0.016, "birefringence_at_589_nm": 0.017, "abbe_number": 89, "onset_of_direct_absorption_at_1_per_μm_eV": 9.75, "onset_above_band_gap_eV": 0.17, "onset_of_direct_absorption_at_10_per_μm_eV": 9.95, "direct_absorption_at_589_nm_per_μm": 0, "efficiency_of_an_ideal_solar_cell_0.5_μm_thick_by_direct_absorption_percent": 0.0}, "ground_state": {"method": "r²SCAN", "program": "dft", "energy_above_hull_meV_per_atom": 0, "magnetic_order": "none"}, "notes_on_the_results": {"notes": ["Every transition is moved up by 1.30 eV, which makes the least direct gap 9.58 eV, as in HSE06. That is also its band gap, to within 0.02 eV.", "The transition across r²SCAN's least direct gap, at Γ, is weak: its Kane energy 2|p|²/m is 0.64 eV, as a mean over polarisations (0.00 across c and 1.9 along c). That is summed over the 3 transitions within about 0.03 eV of the lowest. The first transition at that point whose mean Kane energy is 1 eV or more lies 0.17 eV higher.", "Some polarisation reaches 1 per μm at 9.74 eV, and at 9.83 eV all of them do, a spread of 0.08 eV. By axis, it is first reached at 9.74 eV across c and 9.83 eV along c.", "Up to 17 eV, the mean ε₂, smoothed, has peaks of 4.6 at 10.4 eV, 2.4 at 12.0 eV and 5.0 at 15.6 eV.", "Spin–orbit coupling, which is left out, narrows the least direct gap by 0.05 eV, and may move the onsets by as much.", "The remaining notes are on the crystal's structure and ground state.", "Learned potentials relaxed some other structures of this formula and put them higher, and DFT didn't calculate them, so one may still be lower."]}, "run_times": {"this_property": ["HSE06 single point with band energies (9 atoms, 36 k-points, bands at 4 k-points): 8 s on 16 vCPUs (AMD EPYC).", "r²SCAN single point with independent-particle optics, 2 runs (9 atoms, 150 k-points): 10 s (1 k-point for the optics, 33 empty bands) and 5.4 min (48 empty bands) on 4 vCPUs (AMD EPYC).", "Together these used 24 vCPU-minutes."]}}